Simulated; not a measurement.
{"formula": "AcPd3Au2", "space_group": "P6/mmm", "property": "electric field gradients and quadrupole couplings", "method": {"name": "r²SCAN", "program": "our DFT code", "known_error": "These runs use's own PAW data, which differ from the ground state's."}, "notes": ["The gradients are for atoms at rest. Vzz is the tensor's principal value of largest size. A coupling is the size of eQVzz/h, for the isotope's tabulated quadrupole moment Q (Stone, IAEA, INDC(NDS)-0833, 2021).", "Spin–orbit coupling is left out, which can move the gradients at and beside Au. In our tests it moved some heavy elements' by next to nothing, and Bi's in Bi₂Se₃ by over half.", "We haven't compared a gradient at Ac with measurement, so the known error doesn't cover it."], "caution": "Some of these results are doubtful; see the notes after them.", "structure": {"cell": {"a": 5.598, "c": 4.439}, "sites": [["Ac", "1a", 0, 0, 0], ["Pd", "3g", 0.5, 0, 0.5], ["Au", "2c", "1/3", "2/3", 0]], "relaxed_in": "r²SCAN", "starting_structure": "a calculated one from the Alexandria database"}, "values": {"sites": {"Ac": {"Vzz_1e21_V_per_m2": 25.8, "asymmetry": 0.0}, "Pd": {"Vzz_1e21_V_per_m2": -9.41, "asymmetry": 0.68, "isotope": "105Pd", "quadrupole_coupling_size_MHz": 150, "highest_NQR_line_MHz": 41.9}, "Au": {"Vzz_1e21_V_per_m2": -32.4, "asymmetry": 0.0, "Vzz_axis": "along c", "isotope": "197Au", "quadrupole_coupling_size_MHz": 429, "highest_NQR_line_MHz": 214}}}, "ground_state": {"method": "r²SCAN", "program": "our DFT code", "energy_above_hull_meV_per_atom": 0, "magnetic_order": "none"}, "notes_on_the_results": {"notes": ["By Löwdin's projections in our DFT code, Au's d orbitals hold 9.63 electrons, and dxy + dx²−y² − (dxz + dyz)/2 − dz² is +0.02, with z along the axis of Vzz. These counts move charge from anions to cations, so they compare only between sites with like neighbours, and to about 0.03 electron. A positive imbalance makes Vzz more positive, but uneven p orbitals, which aren't counted, often outweigh it.", "The gradient at Pd is what is left of large parts that cancel. In our repeats of gradients over 0.3 × 10²¹ V/m² that passed our other checks, our DFT code's and VASP's sizes differed by over a quarter at 3 of 36 sites of Pd.", "The gradient at Au is less sure than the known error says. Those of linear gold(I) were 11 to 38% too small, and those of square-planar gold(III) up to 1.9 mm/s off, most of all where the measured one is near zero.", "At Ac and Pd, a coarser mesh of k-points may change the gradient by up to a quarter, or by 0.04 × 10²¹ V/m² where it is small."]}, "run_times": {"this_property": ["Our DFT code, r²SCAN single point with electric field gradients (6 atoms, 4,275 k-points): 53 s on 4 vCPUs (Intel Xeon).", "Our DFT code, r²SCAN single point with electric field gradients on a coarser k-mesh as a check (6 atoms, 2,016 k-points): 41 s on 4 vCPUs (Intel Xeon).", "Our DFT code, r²SCAN single point (6 atoms, 891 k-points): 27 s on 4 vCPUs (Intel Xeon).", "Together these used 8.1 vCPU-minutes."]}}